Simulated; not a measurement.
{"formula": "Ag3Fe(AsO4)2", "space_group": "C2/m", "property": "lattice thermal conductivity", "of": {"temperature_K": 300}, "method": {"name": "harmonic phonons by finite displacements in r²SCAN+U", "program": "Our DFT code for the forces and phonopy 4.13 for the interpolation, with our own scripts for the force constants and sums", "known_error": "In our tests of r²SCAN, 11 of 136 crystals with a measured structure had an imaginary mode, and in 7 crystals whose lowest mode was at 20i to 73i cm⁻¹, VASP's lay within 9 cm⁻¹ of it."}, "notes": ["Its magnetic state has less symmetry than its space group, as has any distortion that comes with it, which can split modes, and where it makes two kinds of one named point, the softer is listed.", "Wavevectors q are in the reciprocal axes of the conventional cell.", "The remaining notes are on the crystal's structure and ground state.", "In our tests on oxides, the gap in r²SCAN with a U missed measured ones by 0.5 eV on average, and was about as often too wide as too narrow.", "r²SCAN+U can choose the wrong magnetic order, or give one to a crystal that really has none."], "structure": {"cell": {"a": 8.837, "b": 5.576, "c": 7.3, "beta": 93.97}, "sites": [["Ag", "2a", 0, 0, 0], ["Ag", "4i", 0.3271, 0, 0.8154], ["Fe", "2c", 0, 0, 0.5], ["As", "4i", 0.3421, 0, 0.3039], ["O", "4i", 0.227, 0, 0.478], ["O", "4i", 0.2414, 0, 0.0998], ["O", "8j", 0.0386, 0.2581, 0.6934]], "relaxed_in": "r²SCAN+U (U = 2.5 eV on Fe)", "starting_structure": "a calculated one, made by putting other elements into a structure from the Materials Project or the Crystallography Open Database and relaxing it with the learned potential PET-OMat"}, "values": {"conductivity_W_per_m_K": null}, "ground_state": {"method": "r²SCAN+U", "program": "our DFT code", "energy_above_hull_meV_per_atom": 6, "magnetic_order": "antiferromagnetic"}, "notes_on_the_results": {"notes": ["No conductivity was calculated, since the Boltzmann equation needs every phonon to be real.", "There are imaginary modes at 5 of the 8 wavevectors that were calculated. The lowest calculated mode is 74i cm⁻¹ at the zone-boundary point q = (1, 0, 0). It has 98% of its kinetic energy on O. O moves furthest. So the crystal would distort at 0 K, unless zero-point motion prevents it. Heat can make such a structure stable, which harmonic phonons can't show."]}, "run_times": {"this_property": ["Our DFT code, r²SCAN+U single point, 207 runs (spin-polarised): from 18 s (28 atoms, 72 k-points) to 84 s (56 atoms, 36 k-points) on 16 vCPUs (AMD EPYC), summing to 2.8 h.", "Our DFT code, PBEsol+U single point, 3 runs (28 atoms, spin-polarised): from 8 s (30 k-points) to 30 s (144 k-points) on 16 vCPUs (AMD EPYC), summing to 63 s.", "Our DFT code, PBEsol+U relaxation, 2 runs (28 atoms, 60 k-points, spin-polarised): 17 s (2 steps) and 60 s (13 steps) on 16 vCPUs (AMD EPYC).", "Our DFT code, PBEsol+U single point with band energies, 3 runs (28 atoms, 120 k-points, spin-polarised): from 34 s (bands at 30 k-points) to 51 s (bands at 215 k-points) on 16 vCPUs (AMD EPYC), summing to 2.1 min.", "Our DFT code, PBEsol+U DFPT permittivity and Born charges with their ground state (28 atoms, 120 k-points, further k-points of its own for the field's response, spin-polarised): 4.7 min on 16 vCPUs (AMD EPYC).", "phonopy, phonon spectrum and thermal properties from given force constants (14 atoms): 7 s on 4 vCPUs (AMD EPYC).", "phonopy, phonon density of states from given force constants (14 atoms): 3 s on 4 vCPUs (AMD EPYC).", "Together these used 46 vCPU-hours."]}}